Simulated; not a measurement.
{"formula": "Ce2TaNbN6", "space_group": "P2_1/c", "property": "band gap", "method": {"name": "HSE06, without phonons or spin–orbit coupling, but for the values that name the coupling", "program": "dft", "known_error": "In our three tests on gaps that end in an empty f level, HSE06 without spin–orbit coupling lay 0 to 1.1 eV above the measured optical gap."}, "notes": ["The change that spin–orbit coupling makes to the gap is from HSE06 made self-consistent with it."], "structure": {"cell": {"a": 5.591, "b": 5.699, "c": 9.717, "beta": 125.11}, "sites": [["Ce", "4e", 0.2567, 0.0455, 0.7501], ["Ta", "2a", 0, 0, 0], ["Nb", "2d", 0.5, 0, 0.5], ["N", "4e", 0.1481, 0.0315, 0.2496], ["N", "4e", 0.2494, 0.6966, 0.0527], ["N", "4e", 0.3551, 0.1956, 0.0528]], "relaxed_in": "r²SCAN", "starting_structure": "a calculated one from the Alexandria database"}, "values": {"band_gap_eV": 1.04, "gap_type": "direct", "valence_top_at": "Γ", "conduction_bottom_at": "Γ", "least_direct_gap_eV": 1.04, "band_gap_with_spin_orbit_eV": 1.02, "least_direct_gap_with_spin_orbit_eV": 1.02}, "ground_state": {"method": "r²SCAN", "program": "dft", "energy_above_hull_meV_per_atom": 38, "band_gap_eV": 0.44, "band_gap_with_spin_orbit_eV": 0.42, "magnetic_order": "none"}, "run_times": {"this_property": ["HSE06 single point with band energies (20 atoms, 75 k-points, bands at 9 k-points): 6.9 min on 16 vCPUs (Intel Xeon).", "HSE06 single point (20 atoms, 18 k-points): 54 s on 16 vCPUs (Intel Xeon).", "HSE06+SOC single point (20 atoms, 18 k-points): 10 min on 16 vCPUs (Intel Xeon).", "Together these used 4.9 vCPU-hours."]}}